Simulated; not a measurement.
{"formula": "MnTi3Sb2(PO4)6", "space_group": "P1", "property": "effective masses", "method": {"name": "r²SCAN+U without spin–orbit coupling or phonons, as the bare bands' conductivity masses, averaged over each edge's carriers at 300 K", "program": "The DFT code and BoltzTraP2 26.3.1"}, "notes": ["A carrier's mass is the harmonic mean over directions.", "The distance to the next band is the least at one k-point, among the states within 0.1 eV of the edge.", "A density-of-states mass is that of one band with both spins which would hold as many carriers.", "The moments are held in their order, which a real crystal may have lost at 300 K. Another order, even of nearly the same energy, can halve or double a heavy mass.", "Values are capped at 50 mₑ. A heavier mass is only rough, and the interpolation's noise can make it far too light.", "These masses can depend strongly on the U, and with the same U two codes differed by a quarter in one of our tests. Real carriers in such a crystal may hop as small polarons, which are left out.", "Coordinates of k are in the reciprocal axes of the conventional cell.", "The remaining notes are on the crystal's structure and ground state.", "In our tests on oxides, the gap in r²SCAN with a U missed measured ones by 0.5 eV on average, and was about as often too wide as too narrow.", "r²SCAN+U can choose the wrong magnetic order, or give one to a crystal that really has none.", "With a U, an order of the d orbitals can distort a crystal far more than it really does."], "caution": "Some of these results are doubtful; see the notes after them.", "values": {"electron_mass_mₑ": "over 50", "electron_masses_by_direction_mₑ": {"at 3° from [011]": 22, "at 23° from the normal to the bc plane": "over 50", "at 20° from [11−1]": "over 50"}, "electron_density_of_states_mass_mₑ": 12, "effective_density_of_conduction_states_at_300_K_per_cm3": 1.1e+21, "conduction_bottom_at": "zone-boundary point k = (0.5, 0, −0.5)", "distance_to_the_next_conduction_band_of_its_spin_eV": 0.17, "distance_to_the_conduction_bottom_of_the_other_spin_eV": 0.19, "hole_mass_mₑ": 36, "hole_masses_by_direction_mₑ": {"at 8° from [011]": 19, "at 5° from the normal to the bc plane": 44, "at 9° from [01−1]": "over 50"}, "hole_density_of_states_mass_mₑ": 8.9, "effective_density_of_valence_states_at_300_K_per_cm3": 6.7e+20, "valence_top_at": "zone-boundary point k = (0, 0.5, 0)", "distance_to_the_next_valence_band_of_its_spin_eV": 0.02, "distance_to_the_valence_top_of_the_other_spin_eV": 1.53}, "structure": {"cell": {"a": 8.589, "b": 8.597, "c": 9.058, "alpha": 117.89, "beta": 90.13, "gamma": 119.95}, "sites": [["Mn", "1a", 0, 0, 0], ["Ti", "1a", 0.196, 0.3819, 0.5682], ["Ti", "1a", 0.5019, 0.9908, 0.4859], ["Ti", "1a", 0.6966, 0.386, 0.0773], ["Sb", "1a", 0.372, 0.7246, 0.0867], ["Sb", "1a", 0.8635, 0.7219, 0.5844], ["P", "1a", 0.099, 0.4744, 0.2622], ["P", "1a", 0.2964, 0.1722, 0.7591], ["P", "1a", 0.3807, 0.1632, 0.257], ["P", "1a", 0.5942, 0.8847, 0.7667], ["P", "1a", 0.7933, 0.88, 0.2569], ["P", "1a", 0.8853, 0.4686, 0.7639], ["O", "1a", 0.0719, 0.5045, 0.7446], ["O", "1a", 0.1041, 0.3116, 0.0983], ["O", "1a", 0.1206, 0.9807, 0.7593], ["O", "1a", 0.1629, 0.4937, 0.4301], ["O", "1a", 0.2061, 0.9912, 0.0989], ["O", "1a", 0.2344, 0.2936, 0.7288], ["O", "1a", 0.2566, 0.6975, 0.281], ["O", "1a", 0.3466, 0.0553, 0.5962], ["O", "1a", 0.3531, 0.2816, 0.4288], ["O", "1a", 0.4431, 0.6783, 0.7457], ["O", "1a", 0.4526, 0.0288, 0.2772], ["O", "1a", 0.4546, 0.3089, 0.926], ["O", "1a", 0.5444, 0.3214, 0.2286], ["O", "1a", 0.5465, 0.8835, 0.5996], ["O", "1a", 0.5897, 0.8335, 0.2833], ["O", "1a", 0.6311, 0.0791, 0.9305], ["O", "1a", 0.7214, 0.2565, 0.5979], ["O", "1a", 0.7781, 0.874, 0.0873], ["O", "1a", 0.7853, 0.8986, 0.7643], ["O", "1a", 0.7964, 0.7003, 0.2463], ["O", "1a", 0.8528, 0.4727, 0.9287], ["O", "1a", 0.8697, 0.6435, 0.7623], ["O", "1a", 0.9175, 0.463, 0.2506], ["O", "1a", 0.9435, 0.0918, 0.4175]], "relaxed_in": "r²SCAN+U (U = 1.7 eV on Mn and 1.4 eV on Ti)", "starting_structure": "a calculated one from the Alexandria database"}, "ground_state": {"method": "r²SCAN+U", "program": "dft", "energy_above_hull_meV_per_atom": 75, "magnetic_order": "ferrimagnetic", "kind_of_order_is_decided_in_this_method": false}, "notes_on_the_results": {"notes": ["The conduction band comes within 0.02 eV of its bottom at the zone-boundary point k = (0, 0.5, 0) too.", "Electrons, whose edge lies at the zone-boundary point k = (0.5, 0, −0.5): 21.7 mₑ at 3° from [011], 240 at 23° from the normal to the bc plane and 2500 at 20° from [11−1], with a harmonic mean of 59. Their band comes within 0.02 eV of that edge at the zone-boundary point k = (0, 0.5, 0), where the gap counts as direct. Their density-of-states mass, that of one band with both spins which would hold as many carriers as all their valleys do, is 12.3 mₑ. At the edge's own wavevector, the next band of its spin lies 0.23 eV higher. Among the states within 0.1 eV of the edge, that vertical distance falls to about 0.17 eV. The other spin's edge lies about 0.19 eV higher.", "Holes, whose edge lies at the zone-boundary point k = (0, 0.5, 0): 19.0 mₑ at 8° from [011], 44.2 at 5° from the normal to the bc plane and 110 at 9° from [01−1], with a harmonic mean of 35.6. Their density-of-states mass, that of one band with both spins which would hold as many carriers as all their valleys do, is 8.90 mₑ. At the edge's own wavevector, the next band of its spin lies 0.10 eV lower. Among the states within 0.1 eV of the edge, that vertical distance falls to about 0.02 eV. The other spin's edge lies about 1.53 eV lower.", "The gap of these bands, 0.56 eV, is well under HSE06's, 1.44, but HSE06 can overstate the gaps of such compounds, so either may be the nearer.", "The real crystal may be a metal, without these band edges.", "The remaining notes are on the crystal's structure and ground state.", "The crystal's relaxation began in space group R3 with 36 atoms in the primitive cell, and didn't keep that symmetry.", "Started from a learned potential's guess instead, DFT relaxes the crystal into another form, with space group P1 and 13.40 Å³ per atom, which is 7 meV per atom lower, and which the energy above the hull doesn't count.", "The magnetic order is undecided, since the lowest states are too close to rank with confidence."], "on_the_method": {"known_error": "We have no test on magnets or on bands as narrow as its electrons' and holes', whose masses depend strongly on the functional and the U, and whose real carriers often hop as small polarons."}}, "run_times": {"this_property": ["r²SCAN+U single point with band energies, 5 runs (36 atoms, 80 k-points, spin-polarised): from 73 s (bands at 1 k-point) to 5.0 min (bands at 320 k-points) on 16 vCPUs (AMD EPYC), summing to 13 min.", "BoltzTraP2, band interpolation and Boltzmann transport (36 atoms, 8 bands, 90 irreducible k-points): 5 s on 4 vCPUs (AMD EPYC).", "Together these used 3.6 vCPU-hours."]}}